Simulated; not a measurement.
{"formula": "MoNF3", "space_group": "P-1", "property": "one free layer's structure and bands, and the energy to peel it off the crystal", "method": {"name": "r²SCAN+rVV10, with HSE06 for the gap that is marked so", "program": "dft", "known_error": "In our tests its exfoliation energies lay within the wide scatter of measurements for three crystals and 35% under the one measurement for a fourth, the gaps of 11 monolayers were on average a fifth narrower than tunnelling spectra give on a substrate (which itself narrows them), and the ionisation energies of three dichalcogenides were within 0.15 eV of the usual values on a substrate, so that with the narrow gaps their affinities came out 0.4 to 0.6 eV too large, while wide-gap BN's ionisation energy was 1.5 eV too small. Those tests were all without HSE06."}, "notes": ["Energies are for each Å² that the layer has in the crystal.", "Here k is in the reciprocal vectors of the layer's cell.", "The layer's values leave out spin–orbit coupling.", "The shortest contact between the crystal's layers is F–F.", "The layer was relaxed with about 14 Å of vacuum between its images, keeping its symmetry, and wasn't tested for distortions or unstable vibrations. Its cell is converged to about 0.3% by its stress, with any steps made between relaxations in fixed cells.", "The space group and the ground state are the bulk crystal's, as are the sizes of the errors in the later notes, though their warnings about the method hold for the layer too.", "The remaining notes are on the crystal's structure and ground state.", "The gap of a halide in r²SCAN+rVV10 is typically 25 to 35% too narrow, by our tests."], "caution": "Some of these results are doubtful; see the notes after them.", "structure": {"free_layer": {"layer_group_in_its_standard_setting": "p-1", "cell": {"a": 7.505, "b": 8.693, "gamma": 102.73}, "columns": ["element", "x", "y", "height_Å"], "atoms": [["Mo", 0.1523, 0.9075, -0.849], ["Mo", 0.4709, 0.2944, -0.052], ["Mo", 0.5291, 0.7056, 0.052], ["Mo", 0.8477, 0.0925, 0.849], ["N", 0.3148, 0.8093, -0.476], ["N", 0.3223, 0.1251, -0.424], ["N", 0.6777, 0.8749, 0.424], ["N", 0.6852, 0.1907, 0.476], ["F", 0.191, 0.9542, -2.625], ["F", 0.5574, 0.6884, -1.767], ["F", 0.5981, 0.3405, -1.633], ["F", 0.9462, 0.749, -1.117], ["F", 0.9431, 0.0672, -0.948], ["F", 0.3367, 0.455, -0.419], ["F", 0.6633, 0.545, 0.419], ["F", 0.0569, 0.9328, 0.948], ["F", 0.0538, 0.251, 1.117], ["F", 0.4019, 0.6595, 1.633], ["F", 0.4426, 0.3116, 1.767], ["F", 0.809, 0.0458, 2.625]], "relaxed_in": "r²SCAN+rVV10"}, "bulk_crystal": {"cell": {"a": 5.237, "b": 7.851, "c": 7.93, "alpha": 67.55, "beta": 80.85, "gamma": 79.48}, "sites": [["Mo", "2i", -0.0101, 0.1323, 0.1379], ["Mo", "2i", 0.3176, 0.4709, 0.7175], ["N", "2i", 0.1895, 0.6906, 0.8126], ["N", "2i", 0.1722, 0.3104, 0.8956], ["F", "2i", 0.0521, 0.6, 0.5728], ["F", "2i", 0.1291, 0.0738, 0.6791], ["F", "2i", 0.218, 0.9041, 0.0267], ["F", "2i", 0.2942, 0.1063, 0.2399], ["F", "2i", 0.3721, 0.529, 0.1994], ["F", "2i", 0.5315, 0.6669, 0.4366]], "relaxed_in": "r²SCAN+rVV10", "starting_structure": "a calculated one from the Open Quantum Materials Database"}}, "values": {"exfoliation_energy_meV_per_Å2": 10.3, "exfoliation_energy_meV_per_atom": 35, "exfoliation_energy_without_relaxing_the_layer_meV_per_Å2": 13.5, "layer_band_gap_eV": 2.74, "layer_gap_is_direct": null, "layer_least_direct_gap_eV": 2.79, "layer_least_direct_gap_at": "Γ", "layer_band_gap_hse06_eV": 3.76, "layer_ionisation_energy_eV": 8.95, "layer_electron_affinity_eV": 6.21, "layer_magnetic_order": "none", "layer_thickness_between_outermost_nuclei_Å": 5.25, "layer_strain_when_freed_percent": {"least": -4.4, "greatest": -0.6}, "layer_spacing_in_the_crystal_Å": 4.4, "shortest_contact_between_layers_Å": 2.45}, "ground_state": {"method": "r²SCAN+rVV10", "program": "dft", "energy_above_hull_meV_per_atom": 84, "magnetic_order": "none"}, "notes_on_the_results": {"notes": ["The layer changes its shape when it's freed, with atoms moving by up to 0.6 Å.", "The layer's gap comes out indirect, with its valence top at Γ and its conduction bottom at k = (0.5, −0.5), but by under 0.1 eV, too little for the method to settle.", "In HSE06, by the DFT code, at the same positions and without spin–orbit coupling, the layer's gap is 3.76 eV, direct or nearly so. The crystal's gap in HSE06 is 3.77 eV."]}, "run_times": {"this_property": ["r²SCAN+rVV10 single point, 11 runs (20 atoms): from 6 s to 10 s (both of those: 54 k-points) on 16 vCPUs (AMD EPYC), summing to 79 s.", "r²SCAN+rVV10 relaxation in a fixed cell, 7 runs (20 atoms, 9 k-points, cell with vacuum): from 13 s (5 steps) to 19 s (10 steps) on 16 vCPUs (AMD EPYC), summing to 1.8 min.", "r²SCAN+rVV10 single point with band energies, 2 runs (20 atoms, 9 k-points, cell with vacuum): 19 s (bands at 45 k-points) and 29 s (bands at 69 k-points) on 16 vCPUs (AMD EPYC).", "HSE06 single point with band energies (20 atoms, 6 k-points, bands at 2 k-points, cell with vacuum): 25 s on 32 vCPUs (AMD EPYC).", "HSE06 single point with band energies (20 atoms, 45 k-points, bands at 2 k-points): 29 s on 16 vCPUs (AMD EPYC).", "Together these used 84 vCPU-minutes."]}}